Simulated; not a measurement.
{"capacitor": "A film of wurtzite AlN (0001), 8 cation planes thick, at the polar bulk's lattice, between Cu(110) electrodes", "model": "It's a periodic stack at 0 K, which starts as one domain with abrupt, coherent interfaces, though the search may move their outermost anions. One slab of the electrode joins the film's top to the next image's bottom, which shorts the capacitor. The cell's area is 83.3 Å², each plane has 10 of the film's cations, and the electrodes are strained onto it. Unless a change is named, the film starts stoichiometric, in whole bilayers. Polarisation is counted from the flat, layered form's, so it points to the metal-polar face.", "method": "Plane-wave PAW DFT in VASP 6.6.1 at 520 eV, with 3 irreducible k-points, Gaussian smearing of 0.15 eV and no spin. For each face the learned potential PET-MAD proposed structures, from a basin-hopping search of the registry and the outermost atoms' places, at one orientation of the electrode. Where it found several low ones, they were ranked by three DFT steps each, in a film of 6 cation planes whose middle was held as in the bulk. The whole stack's atoms and its third cell vector were then relaxed in r²SCAN+rVV10, with PET-MAD proposing the steps. Every other method is a single point on that structure. A barrier is the distance from the Fermi level to the film's band edge, extrapolated to its outermost cations along the straight line of the electrostatic potential at its middle's atoms, whose slope is the field. In a polar (001) fluorite that line is fitted with a tail from each face, which falls to 31% a plane, so its field is the one that the middle would have without the faces' distortions. r²SCAN+rVV10's edges are those of a crystal that repeats the film's middle, on a Γ-centred mesh and without spin–orbit coupling. Each other method's edges are those, moved by its difference from r²SCAN+rVV10 in the bulk. r²SCAN+rVV10, PBEsol, LDA and RPBE, whose gaps are too small, are each self-consistent in the whole stack. The values with HSE06's edges keep r²SCAN+rVV10's potential and Fermi level in the stack. The polarisation is the Berry phase of the crystal that repeats the middle, and the displacement field adds the electrons' response to the film's field, by PBEsol's optical permittivity. A layer's offset is null where it lacks a fifth or more of the bulk's anions. A contact is a pair within 1.2 times the sum of its covalent radii, and isn't a bond where anions lie between two metals.", "known_errors": "These ideal interfaces miss our marks against measured ones, which are rough, oxidised and full of defects. Our 52 barriers with HSE06's edges are a mean of 0.6 eV (28%) off, counting three that we couldn't calculate as wholly wrong, and their changes between electrodes 0.47 eV (94%), with 71% of signs right. In GaN the Fermi level always came out too near the valence band, by up to 1.2 eV. In our own tests, HSE06 in the whole stack differed from its edges alone by a mean of 0.15 eV, and by up to 0.7 (25%). An electrode twice as thick moved two stacks' barriers by up to 0.07 eV (3%), and Quantum ESPRESSO matched VASP's PBEsol barriers to a mean of 0.01 eV (under 1%). The barriers' changes on switching also miss our mark. Eight are a mean of 0.7 eV (130%) from measured ones, which is worse than guessing no change. SrRuO₃'s screening length on BaTiO₃ is 2.1 and 3.4 times two measured ones. An electrode twice as thick moved two stacks' changes by 0.05 eV (14 and 10%). Faces of nearly the same energy can have very different barriers, and the search can miss a lower one. Between HfO₂, Hf₀.₅Zr₀.₅O₂ and ZrO₂ on one electrode, beyond the usual shift between those films, 30% of the barriers differed by over 0.25 eV (14% of their mean), and the worst by 2.5 eV, which can reverse the change on switching. So such a difference may come from the face that was found, and not from the film or electrode.", "numerical_checks": "The relaxation took 4 DFT points, and left a largest force of 0.014 eV/Å. A single point with spin ended with no moment over 0.05 µB. A finer k-mesh moves PBEsol's barriers by up to 0.025 eV (0.6% of its gap), and the voltage across the film from -1.102 to -1.067 V (by 3%).", "the_film's_bulk": {"lattice": "stress-free", "atoms_in_its_cell": 4, "that_cell's_r²SCAN+rVV10_edges_A": [3.101, 3.101, 4.968], "angles_deg": [90.0, 90.0, 120.0], "gaps_eV": {"r²SCAN+rVV10": 4.93, "PBEsol": 4.22, "LDA": 4.32, "RPBE": 4.34, "TASK": 6.01, "HSE06": 5.67}, "the_polar_phase's_r²SCAN+rVV10_polarisation_across_the_film_uC_per_cm2": 135.2, "its_PBEsol_optical_permittivity": 4.7}, "the_electrodes": {"crystal": "fcc Cu", "face": "Cu(110)", "r²SCAN+rVV10_bulk_a_b_c_A": [3.569, 3.569, 3.569], "principal_strains_to_fit_the_film_percent": [5.0, -2.1], "atomic_planes": 7, "atoms_in_its_first_plane": {"Cu": 9}}, "on_switching": {"about": "The downward state is the upward one inverted. Each polarity has its own lowest interfaces, so these include any change in their bonding or registry, which a real electrode may not follow. The effective screening length is ε₀ times the barrier's change over the displacement field's, and is negative where that bonding outweighs the imperfect screening.", "either_electrode": {"electron_barrier_with_the_polarisation_pointing_away_less_towards_it_eV": {"r²SCAN+rVV10": 1.19, "PBEsol": 1.1, "LDA": 1.14, "RPBE": 1.1, "the_methods_agree_in_sign": "yes", "PBEsol_on_a_finer_k-mesh": 1.07}, "r²SCAN+rVV10_effective_screening_length_A": 0.041}}, "polarised_upwards": {"outcome": "It stays polar, with 98% of the bulk's polarisation across its middle.", "between_the_outermost_cation_planes_A": 17.39, "barriers_at_the_bottom_and_top_eV": {"HSE06's edges on r²SCAN+rVV10's line-up": {"for_electrons": [3.86, 2.67], "for_holes": [1.78, 2.97]}, "r²SCAN+rVV10": {"for_electrons": [3.76, 2.57], "for_holes": [1.13, 2.32]}, "PBEsol": {"for_electrons": [3.21, 2.11], "for_holes": [0.97, 2.08]}, "LDA": {"for_electrons": [3.33, 2.19], "for_holes": [0.95, 2.09]}, "RPBE": {"for_electrons": [3.29, 2.18], "for_holes": [1.02, 2.12]}, "PBEsol_on_a_finer_k-mesh": {"for_electrons": [3.18, 2.12], "for_holes": [1.0, 2.07]}}, "upward_field_in_the_film_MV_per_cm": {"r²SCAN+rVV10": -6.9, "PBEsol": -6.3, "LDA": -6.5, "RPBE": -6.3}, "r²SCAN+rVV10_in_the_middle": {"upward_polarisation_of_its_structure_at_no_field_uC_per_cm2": 131.9, "upward_displacement_field_uC_per_cm2": 129.1, "strain_across_the_film_percent": -0.2}, "r²SCAN+rVV10_cation_planes_from_the_bottom": {"height_A": [0.0, 2.48, 4.96, 7.44, 9.91, 12.39, 14.87, 17.39], "cations'_offset_above_their_layer's_anions_A": [0.55, 0.57, 0.57, 0.57, 0.57, 0.57, 0.57, 0.61], "that_offset_in_the_bulk_A": [0.59, 0.59, 0.59, 0.59, 0.59, 0.59, 0.59, 0.59], "states_at_the_Fermi_level_per_eV_and_cation": [0.0031, 0.00097, 0.0001, 1.4e-05, 6.3e-05, 0.00045, 0.0061, 0.029], "cations'_mean_Bader_charge_e": [2.41, 2.41, 2.41, 2.41, 2.41, 2.41, 2.41, 2.26]}, "r²SCAN+rVV10_interfaces": {"bottom": {"outermost_cations_to_the_electrode's_first_plane_A": 2.33, "that_plane's_buckling_A": 0.25, "outermost_non-metals'_heights_beyond_those_cations_A": {"N": [0.47, 0.5, 0.51, 0.54, 0.54, 0.55, 0.55, 0.6, 0.61, 0.62]}, "contacts_from_the_film_to_the_electrode": [{"pair": "N–Cu", "per_nm2": 13.2, "shortest_and_mean_A": [1.92, 2.03]}, {"pair": "Al–Cu", "per_nm2": 19.2, "shortest_and_mean_A": [2.54, 2.81]}], "Bader_charge_of_the_electrode's_nearer_half_e_per_nm2": 3.19, "outermost_non-metals'_mean_Bader_charges_e": {"N": -2.13}, "search": "PET-MAD relaxed 192 structures, and DFT tried 3. In J/m² over the chosen one they had 0.00, 0.00, 0.01 in r²SCAN+rVV10, roughly, and 0.00, 0.00, 0.02 on PET-MAD."}, "top": {"outermost_cations_to_the_electrode's_first_plane_A": 2.14, "that_plane's_buckling_A": 0.34, "outermost_non-metals'_heights_beyond_those_cations_A": {"N": [-0.63, -0.63, -0.62, -0.61, -0.61, -0.6, -0.6, -0.6, -0.59, -0.59]}, "contacts_from_the_film_to_the_electrode": [{"pair": "Al–Cu", "per_nm2": 21.6, "shortest_and_mean_A": [2.41, 2.65]}], "Bader_charge_of_the_electrode's_nearer_half_e_per_nm2": -4.97, "outermost_non-metals'_mean_Bader_charges_e": {"N": -2.4}, "search": "Of 192 structures relaxed on PET-MAD, no other was distinct and low enough to try in DFT."}}, "r²SCAN+rVV10_structure": {"formula": "N80Al80Cu63", "cell_A": [[-1.55, 8.056, 0.0], [-9.302, -5.371, 0.0], [0.15, -1.783, 29.192]], "only_these_atoms_are_printed": "those from 0.7 Å inside the outermost cations' planes to 3.7 Å outside", "atoms_x_y_z_A": "Cu -8.39 2.75 -3.65; Cu -5.64 -0.50 -3.64; Cu -3.31 6.74 -3.61; Cu -9.08 0.27 -3.60; Cu -6.19 -2.87 -3.59; Cu -9.81 -2.13 -3.42; Cu -1.47 0.96 -2.65; Cu -6.22 3.65 -2.43; Cu -3.80 -1.87 -2.40; Cu -7.08 1.13 -2.38; Cu -10.42 1.88 -2.36; Cu -3.04 2.89 -2.35; Cu -1.91 5.01 -2.31; Cu -8.21 -3.83 -2.31; Cu -3.98 0.59 -2.25; Cu -7.61 -1.37 -2.17; N -1.56 6.28 -0.62; N -1.56 0.92 -0.61; N -9.25 -1.76 -0.60; N -7.72 0.93 -0.55; N -3.07 3.62 -0.55; N -6.27 -1.75 -0.54; N -3.16 -1.76 -0.54; N -6.22 3.61 -0.51; N -7.79 -4.45 -0.50; N -4.63 0.92 -0.47; Al -9.28 0.03 -0.05; Al -1.50 2.72 -0.05; Al -7.77 2.72 -0.02; Al -3.16 5.41 -0.02; Al -4.66 2.72 -0.01; Al -4.72 -2.65 0.00; Al -6.19 0.02 0.02; Al -0.04 0.03 0.02; Al -3.08 0.01 0.04; Al -7.76 -2.67 0.07; N -7.76 2.69 16.76; N -0.03 0.04 16.76; N -4.68 -2.68 16.77; N -4.62 2.70 16.78; N -3.11 5.41 16.78; N -7.78 -2.66 16.79; N -9.28 0.03 16.79; N -6.18 0.01 16.79; N -3.12 0.03 16.80; N -1.54 2.75 16.80; Al -7.76 -4.48 17.32; Al -6.21 3.56 17.34; Al -1.55 6.31 17.34; Al -3.13 -1.78 17.35; Al -1.56 0.95 17.36; Al -6.21 -1.79 17.38; Al -3.11 3.64 17.41; Al -7.74 0.92 17.44; Al -4.66 0.93 17.47; Al -9.30 -1.73 17.49; Cu -7.66 -3.06 19.41; Cu -6.21 1.75 19.46; Cu -1.82 3.05 19.47; Cu -6.95 -0.64 19.47; Cu -9.94 2.52 19.50; Cu -5.45 4.09 19.57; Cu -2.55 0.66 19.58; Cu -1.24 5.47 19.59; Cu -3.23 -1.67 19.75; Cu -7.73 3.36 20.49; Cu -4.76 0.04 20.50; Cu -5.49 -2.33 20.50; Cu -4.00 2.36 20.53; Cu -8.38 0.97 20.53; Cu -9.05 -1.47 20.57; Cu -3.31 4.70 20.65; Cu -0.42 1.48 20.65; Cu -2.65 7.12 20.77"}}, "run_times": ["r²SCAN+rVV10 relaxation of the film's bulk crystal in VASP (4 atoms): 126 s on 32 vCPUs (AMD EPYC).", "r²SCAN+rVV10, PBEsol, LDA, RPBE, TASK band edges of the film's bulk crystal in VASP (4 atoms): 22 s on 32 vCPUs (AMD EPYC).", "HSE06 band edges of the film's bulk crystal in VASP (4 atoms): 49 s on 32 vCPUs (AMD EPYC).", "r²SCAN+rVV10 Berry phases and PBEsol optical permittivity of the film's bulk crystal in VASP (4 atoms): 206 s on 32 vCPUs (Intel Xeon).", "r²SCAN+rVV10 relaxation of an electrode's bulk crystal in VASP (4 atoms): 247 s on 16 vCPUs (AMD EPYC).", "search for an interface's structure with the learned potential PET-MAD, 2 runs (143 atoms): 623 to 886 s each on 32 vCPUs (AMD EPYC).", "first relaxation of a capacitor with the learned potential PET-MAD, 4 runs (183 to 223 atoms): 20 to 28 s each on 8 vCPUs (AMD EPYC).", "r²SCAN+rVV10 relaxation of a capacitor in VASP, with steps from PET-MAD, 4 runs (183 to 223 atoms): 3,411 to 4,917 s each on 32 vCPUs (AMD EPYC).", "r²SCAN+rVV10 single point of a capacitor in VASP, with Bader charges by critic2 (223 atoms): 1,971 s on 32 vCPUs (AMD EPYC).", "PBEsol, LDA, RPBE single points of a capacitor in VASP (223 atoms): 2,254 s on 32 vCPUs (AMD EPYC).", "PBEsol single point of a capacitor in VASP (223 atoms): 1,100 s on 32 vCPUs (AMD EPYC).", "r²SCAN+rVV10 single point of a capacitor with spin in VASP (223 atoms): 4,614 s on 32 vCPUs (AMD EPYC).", "single points of a capacitor in VASP, with no result: 2,361 s on 32 vCPUs (AMD EPYC).", "r²SCAN+rVV10 band edges and Berry phase of a crystal that repeats the film's middle in VASP (4 atoms): 60 s on 32 vCPUs (AMD EPYC)."]}